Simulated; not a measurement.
{"formula": "Ca2PdAu3Ga4", "space_group": "P-4m2", "property": "optical response and colour of a metal", "method": {"name": "r²SCAN", "program": "dft", "known_error": "In our tests on 21 metals, its reflectance near 633 nm missed the measured one by 4 percentage points in the median, but by 19 to 28 in copper, TiN and AuAl₂, and in an earlier test by 38 in VN."}, "notes": ["The spectrum is that of independent particles, without local fields or spin–orbit coupling. The free electrons' damping isn't calculated, but taken as 0.1 eV. The transitions between bands are smeared by 0.1 eV, and their lifetimes, which would smooth peaks and dips, are left out.", "A reflectance is a flat surface's at normal incidence, and the colour is that of its mirror reflection in daylight. They and ε are means over polarisations. The film is free-standing and has that mean ε, and the sunlight is AM1.5G. The sphere is far smaller than the wavelength, and a value for a range is a mean over photon energy.", "r²SCAN puts the filled d bands of Au too high, so any transitions from them begin too low, in a true metal by some tenths of an eV.", "The lowest plasmon is taken as the first energy at which ε₁ rises through zero with an ε₂ under 2, or under 5 if that zero is sharp. The strongest peak of energy loss can lie far higher. Over 8 eV ε₁ often grazes zero, so the plasmon can be many eV wide, and another zero could have counted. Its energy hasn't been tested against measurement."], "values": {"unscreened_plasma_energy_of_free_electrons_eV": 5.17, "least_unscreened_plasma_energy_over_polarisations_eV": 2.65, "polarisation_of_plasmon_and_onset": "across c", "lowest_plasmon_eV": 11.46, "interband_onset_eV": null, "reflectance_percent": {"450 nm": 62, "550 nm": 72, "633 nm": 72, "650 nm": 72}, "permittivity_at_633_nm": {"ε1": -15, "ε2": 15}, "interband_ε2": {"0.5 eV": 87, "0.75 eV": 74, "1 eV": 43, "1.25 eV": 25, "1.5 eV": 20, "2 eV": 14, "3 eV": 5.2, "5 eV": 6.0}, "plasmonic_quality_−ε1/ε2_at_633_nm": 0.98, "colour_CIELAB": {"L*": 88, "a*": -3, "b*": 7, "C*": 8}, "sunlight_absorbed_by_an_opaque_piece_percent": 28, "daylight_through_a_10_nm_film_percent": 31, "width_of_hyperbolic_range_eV": 0.0, "absorption_of_a_small_sphere_in_water_um2_per_um3": {"400 to 700 nm": 28, "700 to 1350 nm": 4.0}, "mean_interband_ε2_from_800_to_2500_nm": 46}, "structure": {"cell": {"a": 4.274, "c": 10.84}, "sites": [["Ca", "2g", 0, 0.5, 0.2488], ["Pd", "1a", 0, 0, 0], ["Au", "1b", 0.5, 0.5, 0], ["Au", "2g", 0, 0.5, 0.6398], ["Ga", "1c", 0.5, 0.5, 0.5], ["Ga", "1d", 0, 0, 0.5], ["Ga", "2g", 0, 0.5, 0.8725]], "relaxed_in": "r²SCAN", "starting_structure": "a calculated one from the Alexandria database"}, "ground_state": {"method": "r²SCAN", "program": "dft", "energy_above_hull_meV_per_atom": 13, "magnetic_order": "none"}, "notes_on_the_results": {"notes": ["The free electrons' plasma energy is 5.17 eV (6.1 across c and 2.7 along c). The plasmon is given for light polarised across c, where the crystal conducts best. With the transitions between bands, the lowest plasmon lies at 11.46 eV, where that polarisation's ε₁ rises through zero and ε₂, with the free electrons' part, is 1.3.", "For light polarised across c, the ε₂ of the transitions between bands is already over 1 at 0.3 eV, the lowest energy that is looked at, so no onset is given. A clear window, in which it stays under 1 just above the plasmon, is looked for only where the plasmon lies under 5 eV.", "At 633 nm, depending on the polarisation, it reflects 71% across c and 76% along c, a contrast of 5 points.", "The absorption of a small sphere of it in water has no strong, clear peak between 0.5 and 5 eV, but rises to 72 μm² per μm³ by 5 eV. The sphere's plasmon needs ε₁ near −3.5 and a small ε₂.", "From 3.46 eV to 4.18 eV, ε₁ is negative for one polarisation and positive for another, and that is the widest of several such stretches. But to count as hyperbolic it has to be larger in size than ε₂ in both, and no such range is 0.05 eV wide. Within that stretch it comes nearest at 3.60 eV, where ε is −1.9 + 5.7i across c and 0.40 + 6.5i along c."]}, "run_times": {"this_property": ["r²SCAN single point with independent-particle optics (10 atoms, 294 k-points, 147-point k-mesh for the optics, 151 bands, k·p interpolation between the k-points): 2.0 min on 4 vCPUs (AMD EPYC)."]}}